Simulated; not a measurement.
{"formula": "Na3Ce2AgSe6", "space_group": "C2/m", "property": "band gap", "method": {"name": "HSE06, without phonons or spin–orbit coupling, but for the values that name the coupling", "program": "dft", "known_error": "In our three tests on gaps that end in an empty f level, HSE06 without spin–orbit coupling lay 0 to 1.1 eV above the measured optical gap."}, "notes": ["HSE06's band edges were sought on its k-mesh, at points where the ground state's bands lie at or near their edges, and where its own levels pointed to a narrower gap. So a place that symmetry doesn't fix is usually taken from those bands, and is only rough.", "Coordinates of k are in the reciprocal axes of the conventional cell.", "The remaining notes are on the crystal's structure and ground state.", "r²SCAN leaves the 4f electron of trivalent Ce at the Fermi level, which can make an insulator a metal. A partly filled 4f shell has several states in r²SCAN, and a calculation can end in one that is up to 0.1 eV per atom above the lowest."], "caution": "The crystal's structure or ground state is in some doubt; see the notes after the results.", "structure": {"cell": {"a": 7.162, "b": 12.384, "c": 7.244, "beta": 109.2}, "sites": [["Na", "2a", 0, 0, 0], ["Na", "4g", 0, 0.3386, 0], ["Ag", "2d", 0, 0.5, 0.5], ["Ce", "4h", 0, 0.1673, 0.5], ["Se", "4i", 0.236, 0, 0.7351], ["Se", "8j", 0.2497, 0.3291, 0.7352]], "relaxed_in": "r²SCAN+rVV10", "starting_structure": "a calculated one from the Alexandria database"}, "values": {"band_gap_eV": 1.5, "gap_type": "indirect", "valence_top_at": "zone-boundary point k = (0, 1, 0)", "conduction_bottom_at": "near k = (0.13, 0.04, 0.32)", "least_direct_gap_eV": 1.58, "least_direct_gap_at": "near k = (0.13, 0.04, 0.32)", "band_gap_with_spin_orbit_eV": 1.43}, "ground_state": {"method": "r²SCAN+rVV10", "program": "dft", "energy_above_hull_meV_per_atom": 25, "band_gap_eV": 0.77, "magnetic_order": "none"}, "notes_on_the_results": {"notes": ["The gap with spin–orbit coupling is HSE06's, less the 0.07 eV that the coupling takes from the gap in r²SCAN on this structure.", "The remaining notes are on the crystal's structure and ground state.", "Its Ce comes out tetravalent, with no moment, which is doubtful in a compound without N, O, F or Cl: in our tests Ce was trivalent in all 30 such compounds that had a gap and a measured structure, though most of their formulas ask for that. So the real crystal, if it exists, may have moments on Ce, and then a narrower gap or none, whatever the method's usual error."]}, "run_times": {"this_property": ["HSE06 single point with band energies (12 atoms, 63 k-points, bands at 8 k-points): 6.4 min on 16 vCPUs (Intel Xeon).", "r²SCAN single point, 2 runs (12 atoms): 25 s (32 k-points) and 45 s (135 k-points) on 4 vCPUs (Intel Xeon).", "r²SCAN single point with band energies, 2 runs (12 atoms, 84 k-points): 21 s (bands at 55 k-points) and 30 s (bands at 152 k-points) on 16 vCPUs (Intel Xeon).", "r²SCAN+SOC single point with band energies (12 atoms, 60 k-points, with a search for the band edges over many further k-points): 41 s on 16 vCPUs (Intel Xeon).", "Together these used 2.2 vCPU-hours.", "Of these, the runs added for a study of the band edges with spin–orbit coupling (methods run: r²SCAN, r²SCAN+SOC) used 29 vCPU-minutes.", "A calculation may also rest on runs that weren't added for it."]}}